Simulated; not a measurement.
{"what": "The least recoil energy that knocks HfCl off a surface, as in sputtering and in the ion step of plasma atomic layer etching", "surface": "bare monoclinic HfO₂(-111), then modified (O replaced by 2 Cl: 2 in the cell, or 1.5 per nm²)", "kick": "It's given to the group HfCl, led by its Hf, with ligands that it shared with its neighbours, along the outward normal. All its atoms get the same velocity, whereas a real collision usually hits one. Of a recoil of the Hf alone, only 83% would be the motion of the group as a whole, so its threshold could be quite different.", "series": "Other records change the material, its ending, the modifier, its coverage, the kicked atoms or the angle.", "method": "Born–Oppenheimer molecular dynamics in plane-wave PAW DFT, with r²SCAN in VASP, a cutoff of 400 eV and no dipole correction. It has Γ alone, Gaussian smearing of 0.08 eV, whose free energy it follows, and the PAW files Cl, Hf_pv and O.", "search": "The kicked atoms are given one common velocity, and the rest start still, at 0 K. Velocity Verlet moves them on VASP's forces, with no thermostat and a time step that keeps each move under about 0.1 Å. As bonds stretch, the electrons are solved again from spin-polarised starts, and a lower state is taken. A trial near the threshold then goes back to about where that state became the lower. The energy that it still gains is added to the outward motion of the kicked atoms and their ligands. A trial ends once the leading atom has turned back, or has come clear, with whatever it carries, by 2.5 Å more than the covalent radii's sum and at least 4 Å, or by 0.8 Å less once it's over the whole slab and pulled by under 0.2 eV/Å. One that does neither in 1.6 ps or 700 steps, or that nears the slab's next image, counts as not leaving. One that is clear counts as leaving if it has energy to spare. That is its kinetic energy along the normal, less the binding that remains and the numerical drift of the total energy, of which a hot molecule, or one with atoms that weren't kicked, is charged only its rise's share. The binding comes from the slab and the fragment calculated apart, each neutral and as it stands. Kicks are tried until one that takes it off and one that doesn't lie within 6%. That assumes that a stronger kick never does less, which can fail where the atom runs into others or can take them with it. Where that seemed likely, a weaker kick was tried too.", "limits": "This is one site and one direction, and counts only the first flight. What leaves is taken to be neutral, and the electrons stay in their lowest state that was found. Their total spin is free to change, which a real flight may be too quick for, and would then cost more. There are no vibrations, which would spread the threshold, and no spin–orbit coupling, which would lower it for a heavy open-shell atom. It isn't the ion energy at which sputtering begins, since an ion passes on only part of its energy, and that has to be turned outwards.", "check_against_measurements": "Three thresholds in r²SCAN were checked against electron-beam damage. A threshold's largest part is the energy to free an atom, which was checked by 24 elements' cohesive energies, without zero-point or spin–orbit terms. In r²SCAN those are a mean of 0.36 eV (6%) off, and the differences between elements 0.51 eV (25%), of which 94% have the right sign. The three thresholds meet the marks that were set beforehand, and those differences miss theirs, of 20%. Neither check has a surface of this sort, so it's unchecked.", "slab": "Hf₃₆Cl₄O₇₀, over 131 Å². The slab was cut from the bulk crystal, with 3 trilayers, of which the lowest is held. Its back is bare and relaxed. The modified layer is the lowest, in r²SCAN+rVV10 in our DFT code, of those that learned potentials proposed after 5,914 trial structures. A plasma leaves a layer that is less ordered, and often thicker. Its lattice is r²SCAN+rVV10's, from our DFT code. Its free atoms were relaxed in r²SCAN in VASP, to a largest force of 0.03 eV/Å.", "threshold_in_r²SCAN": {"eV": 23.4, "between_eV": [22.87, 24.13], "found": "where the spare energy vanishes, by interpolation", "the_Hf_leaves_just_above_it_as": "HfCl₂O₂"}, "doubts": ["Some of these results are doubtful; see the notes after them."], "the_kicked_atoms": {"about": "In r²SCAN, before the kick. Bonds are judged by distance, up to 1.25 times the covalent radii's sum, but none is counted between a compound's cations, and only one for an H on a non-metal. Bader's charges scatter by about 0.1 e between like atoms.", "kicked_mass_Da": 213.9, "depth_of_the_Hf_under_the_highest_atom_Å": 2.49, "bonds_to_the_rest_Å": {"Hf–O": [2.02, 2.06, 2.14, 2.16, 2.19, 2.22], "Hf–Cl": [3.41], "Cl–Hf": [2.54]}, "bonds_within_the_group_Å": {"Hf–Cl": [2.63]}, "in_the_way": "Going straight, a kicked Hf would pass 2.33 Å from Cl 109. They're 3.41 Å apart at rest, and their covalent radii sum to 2.77. That atom is carried off too.", "Bader_charges_e": {"the_kicked_Hf": 2.6, "the_whole_group": 1.92, "mean_of_the_atoms_that_hold_it": {"Cl": -0.69, "Hf": 2.61, "O": -1.31}}, "the_slab's_gap_on_these_k_points_eV": 4.48}, "frozen_removal_energy": {"about": "The energy to take the kicked atoms far away with every atom frozen, theirs and the slab's, as single points on the r²SCAN structure. The slab and the free atoms are each neutral, and each the lowest that a few starting spins led to. The other methods start from r²SCAN's electronic states, and only rVV10 has long-range dispersion. Nothing relaxes, so it's more than a desorption energy.", "eV": {"r²SCAN": 21.6, "r²SCAN+rVV10": 22.11, "PBEsol": 21.46, "RPBE": 18.7, "HSE06": 21.57}, "the_methods": "agree that it costs energy", "spread_eV": 3.41, "spread_%_of_r²SCAN's": 15.8, "moments_in_r²SCAN_μB": {"free HfCl": 1, "the slab that is left": 3.0}}, "trials_in_r²SCAN": [{"kick_eV": 20.9, "outcome": "HfCl₂O₂ comes clear, but would fall back", "after_fs": 289, "steps_calculated": 105, "highest_rise_of_the_group's_centre_Å": 6.11, "kinetic_energy_along_the_normal_eV": 1.82, "binding_that_remains_eV": 3.25, "spare_eV": -1.73, "gained_by_changes_of_spin_state_eV": 0.02, "drift_of_the_total_energy_%_of_the_kick": 2.2}, {"kick_eV": 22.87, "outcome": "HfCl₂O₂ comes clear, but would fall back", "after_fs": 248, "steps_calculated": 96, "highest_rise_of_the_group's_centre_Å": 6.21, "kinetic_energy_along_the_normal_eV": 3.34, "binding_that_remains_eV": 3.56, "spare_eV": -0.48, "gained_by_changes_of_spin_state_eV": 0.04, "drift_of_the_total_energy_%_of_the_kick": 1.6}, {"kick_eV": 24.13, "outcome": "HfCl₂O₂ leaves", "after_fs": 234, "steps_calculated": 95, "highest_rise_of_the_group's_centre_Å": 6.3, "kinetic_energy_along_the_normal_eV": 4.3, "binding_that_remains_eV": 3.43, "spare_eV": 0.6, "gained_by_changes_of_spin_state_eV": 0.01, "drift_of_the_total_energy_%_of_the_kick": 1.5}, {"kick_eV": 25.92, "outcome": "HfCl₂O₂ leaves", "after_fs": 201, "steps_calculated": 89, "highest_rise_of_the_group's_centre_Å": 6.04, "kinetic_energy_along_the_normal_eV": 5.9, "binding_that_remains_eV": 2.81, "spare_eV": 2.84, "gained_by_changes_of_spin_state_eV": 0.03, "drift_of_the_total_energy_%_of_the_kick": 1.3}, {"kick_eV": 30.54, "outcome": "HfCl₂O₂ leaves", "after_fs": 176, "steps_calculated": 91, "highest_rise_of_the_group's_centre_Å": 6.24, "kinetic_energy_along_the_normal_eV": 9.63, "binding_that_remains_eV": 3.11, "spare_eV": 6.34, "gained_by_changes_of_spin_state_eV": 0.04, "drift_of_the_total_energy_%_of_the_kick": 0.7}], "the_slowest_flight_that_left": {"about": "In r²SCAN, after the kick of 24.13 eV. The rise, the kinetic energy and the pull are along the normal, for the centre of mass of the kicked atoms with any ligands that hung on them, less any that have broken away. Their moment is that within the PAW spheres, which hold only part of it.", "columns": ["fs", "rise_Å", "kinetic_energy_eV", "the_cell's_potential_energy_eV", "pull_back_eV_per_Å", "moment_μB"], "rows": [[12.79, 0.59, 21.92, 2.0, 5.57, 0.0], [23.01, 1.03, 19.47, 3.72, 5.44, 0.0], [35.84, 1.55, 16.69, 5.31, 5.27, 0.0], [49.49, 2.05, 14.16, 6.97, 4.52, 0.0], [64.42, 2.57, 12.14, 7.89, 3.54, 0.0], [79.08, 3.03, 10.4, 8.77, 4.11, 0.0], [96.6, 3.54, 8.04, 9.85, 5.14, 0.0], [115.99, 4.02, 5.77, 12.58, 3.19, 0.0], [138.43, 4.52, 5.24, 14.13, 2.36, 0.0], [164.83, 5.05, 4.18, 15.04, 1.25, 0.02], [191.07, 5.53, 3.39, 16.18, -0.39, 0.05], [219.35, 6.05, 3.5, 16.51, 3.01, 0.11]], "hardest_pull_eV_per_Å": 5.65, "at_a_rise_of_Å": 0.68, "as_HfCl₂O₂_comes_clear": {"angle_from_the_normal_deg": 6, "kinetic_energy_of_its_sideways_motion_eV": 0.05, "kinetic_energy_of_its_rotation_and_vibration_eV": 1.31, "kinetic_energy_of_the_slab_eV": 2.74, "largest_move_of_an_atom_of_the_slab_Å": 1.29}}, "tests_of_the_method": {"The frozen removal energy in r²SCAN on a shifted 2×2 mesh": {"eV": 21.6, "difference_eV": 0.0, "difference_%": 0.0}}, "structure": {"about": "In Å, with atoms counted from 0.", "cell": [[11.87, 0.0, 0.0], [-4.945, 11.033, 0.0], [0.0, 0.0, 23.7]], "symbols": ["O", "O", "O", "O", "O", "O", "O", "O", "O", "Hf", "Hf", "Hf", "O", "O", "O", "Hf", "Hf", "Hf", "Hf", "Hf", "Hf", "O", "O", "O", "Hf", "Hf", "Hf", "O", "O", "O", "O", "O", "O", "O", "O", "O", "O", "O", "O", "O", "O", "O", "O", "O", "O", "Hf", "Hf", "Hf", "O", "O", "O", "Hf", "Hf", "Hf", "Hf", "Hf", "Hf", "O", "O", "O", "Hf", "Hf", "Hf", "O", "O", "O", "O", "O", "O", "O", "O", "O", "O", "O", "O", "O", "O", "O", "O", "O", "Hf", "Hf", "Hf", "O", "O", "O", "Hf", "Hf", "Hf", "Hf", "Hf", "Hf", "O", "O", "O", "Hf", "Hf", "Hf", "O", "O", "O", "O", "O", "O", "O", "O", "Cl", "Cl", "Cl", "Cl"], "positions": [[-3.286, 10.529, 2.0], [2.319, 6.852, 2.0], [7.924, 3.174, 2.0], [4.985, 4.093, 2.448], [10.59, 0.416, 2.448], [-0.62, 7.771, 2.448], [4.385, 0.5, 2.553], [5.045, 7.855, 2.553], [-1.22, 4.177, 2.553], [-1.768, 9.662, 2.904], [3.837, 5.984, 2.904], [9.442, 2.306, 2.904], [2.559, 4.306, 2.949], [8.164, 0.628, 2.949], [-3.046, 7.983, 2.949], [3.79, 2.556, 3.16], [4.451, 9.911, 3.16], [-1.815, 6.234, 3.16], [0.645, 3.773, 3.445], [6.25, 0.095, 3.445], [6.91, 7.45, 3.445], [1.771, 1.988, 3.136], [2.431, 9.343, 3.136], [8.036, 5.665, 3.136], [0.579, 0.316, 3.425], [1.239, 7.671, 3.425], [6.844, 3.994, 3.425], [5.826, 2.098, 3.943], [6.486, 9.454, 3.943], [0.221, 5.776, 3.943], [0.09, 9.564, 4.154], [5.695, 5.886, 4.154], [-0.571, 2.208, 4.154], [-2.697, 10.416, 4.492], [2.908, 6.738, 4.492], [8.513, 3.06, 4.492], [3.736, 2.886, 5.114], [4.394, 10.265, 5.12], [-1.871, 6.572, 5.124], [1.029, 3.853, 5.492], [6.637, 0.17, 5.499], [7.302, 7.538, 5.491], [0.226, 0.279, 5.729], [0.898, 7.643, 5.726], [6.487, 3.947, 5.727], [5.505, 2.02, 6.03], [6.155, 9.386, 6.024], [-0.126, 5.714, 6.011], [4.226, 0.419, 6.223], [4.88, 7.786, 6.155], [-1.381, 4.106, 6.226], [0.361, 9.618, 6.308], [5.994, 5.928, 6.269], [-0.299, 2.264, 6.304], [-2.681, 10.857, 6.464], [2.952, 7.213, 6.456], [8.522, 3.538, 6.495], [-1.56, 9.034, 6.559], [4.052, 5.356, 6.583], [9.66, 1.68, 6.577], [2.78, 3.777, 6.696], [8.375, 0.118, 6.737], [-2.855, 7.452, 6.756], [1.761, 1.826, 7.04], [2.43, 9.192, 7.05], [8.042, 5.52, 7.022], [1.627, 5.62, 7.24], [7.239, 1.93, 7.258], [-3.969, 9.295, 7.263], [4.466, 2.852, 7.578], [5.128, 10.2, 7.594], [-1.076, 6.591, 7.594], [0.455, 10.075, 8.388], [6.046, 6.49, 8.248], [-0.208, 2.764, 8.368], [-2.328, 10.956, 8.586], [3.246, 7.27, 8.564], [8.86, 3.571, 8.6], [2.43, 3.694, 8.775], [-3.204, 7.382, 8.824], [1.501, 1.717, 9.161], [2.211, 9.061, 9.176], [7.675, 5.473, 9.333], [0.22, 0.164, 9.308], [0.968, 7.482, 9.628], [6.427, 3.836, 9.249], [2.014, 5.671, 9.291], [7.621, 2.026, 9.429], [-3.547, 9.376, 9.435], [4.497, 3.28, 9.518], [5.179, 10.596, 9.534], [-1.066, 6.916, 9.536], [5.698, 1.48, 9.834], [6.415, 8.863, 9.876], [0.134, 5.112, 9.813], [-0.665, 10.9, 9.869], [5.12, 7.181, 9.844], [-1.356, 3.538, 9.845], [-1.492, 8.877, 9.902], [8.012, 0.009, 8.835], [3.295, 1.745, 10.176], [-2.287, 5.42, 10.196], [6.578, 6.251, 10.748], [9.682, 1.52, 9.959], [3.886, 5.301, 10.146], [3.96, 9.021, 10.244], [-3.719, 3.203, 11.62], [0.414, 2.574, 11.395], [1.117, 9.972, 11.423], [-2.894, 10.489, 11.651]], "held_atoms": [0, 1, 2, 3, 4, 5, 6, 7, 8, 9, 10, 11, 12, 13, 14, 15, 16, 17, 18, 19, 20, 21, 22, 23, 24, 25, 26, 27, 28, 29, 30, 31, 32, 33, 34, 35], "kicked_atoms": [80, 107], "direction_of_the_kick": [0, 0, 1], "moves_of_over_0.2_Å_by_the_end_of_the_trial_at_24.13_eV": {"O 70": [0.11, 0.11, 0.19], "O 72": [-0.04, -0.22, 0.0], "O 73": [-0.19, -0.13, 0.08], "O 74": [-0.13, 0.24, -0.23], "Hf 80": [-0.16, -0.36, 6.25], "O 83": [-0.25, 0.69, 4.85], "O 85": [-0.12, 0.06, 0.23], "Hf 87": [-0.36, 0.16, 0.07], "Hf 88": [0.2, -0.01, -0.12], "Hf 89": [-0.2, 0.1, 0.19], "Hf 90": [-0.11, 0.14, 0.18], "O 92": [-0.31, -0.12, -0.01], "O 93": [0.51, 1.14, 0.3], "O 94": [-0.09, 0.1, 0.16], "Hf 95": [0.24, -0.29, -0.01], "Hf 96": [-0.21, -0.37, 0.13], "O 98": [-0.05, -0.09, 0.43], "O 100": [-0.91, 0.47, 4.0], "O 103": [0.6, 0.04, 0.25], "O 104": [-0.24, 0.0, 0.37], "O 105": [0.24, -0.15, -0.08], "Cl 106": [-0.56, -0.33, 0.25], "Cl 107": [1.52, -0.43, 6.54], "Cl 108": [0.35, -0.01, 0.02], "Cl 109": [0.19, -0.35, 4.08]}}, "notes_on_the_results": {"doubts": ["At 22.87 eV much binding remained where the trajectory stopped, 3.56 eV (16% of the kick). That usually means that the fragment still shares charge with the slab, which r²SCAN exaggerates. Any further loss to the slab is neglected."]}, "run_times": ["r²SCAN relaxation in VASP (110 atoms): 546 s on 32 vCPUs (Intel Xeon).", "single point in VASP (r²SCAN), 9 runs (105 to 110 atoms): 113 to 2,549 s each on 32 vCPUs (AMD EPYC, Intel Xeon).", "single points of a free atom or molecule in VASP, in several spin states (r²SCAN), 6 runs (2 to 5 atoms): 197 to 1,124 s each on 16 vCPUs (AMD EPYC, Intel Xeon).", "a leg of a r²SCAN trajectory in VASP, 14 runs (110 atoms): 1,269 to 5,109 s each on 32 vCPUs (AMD EPYC, Intel Xeon).", "single points in VASP (r²SCAN, r²SCAN+rVV10, PBEsol, RPBE), 2 runs (108 to 110 atoms): 254 to 558 s each on 32 vCPUs (AMD EPYC, Intel Xeon).", "single points of a free atom or molecule in VASP, in several spin states (r²SCAN, r²SCAN+rVV10, PBEsol, RPBE) (2 atoms): 344 s on 16 vCPUs (AMD EPYC).", "r²SCAN single point in VASP, with Bader's charges by critic2 (110 atoms): 197 s on 32 vCPUs (Intel Xeon).", "single points in VASP (r²SCAN, HSE06), 2 runs (108 to 110 atoms): 987 to 2,942 s each on 32 vCPUs (AMD EPYC, Intel Xeon).", "single points of a free atom or molecule in VASP, in several spin states (r²SCAN, HSE06) (2 atoms): 371 s on 16 vCPUs (AMD EPYC)."]}